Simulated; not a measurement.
{"title": "F• breaking the Ge–Ge back bond of (*Ge)₂GeF₂, on Ge(111), with one H on each top Ge atom (after 1 HF)", "sort": "a radical's attack on a back bond", "process": "chemical etching, by neutral molecules or atoms in a vacuum, with no ions, light or solvent", "equation": "(*Ge)₂GeF₂ + F(g) → (*Ge)GeF₃ + *Ge•", "notation": "A star marks an atom that is bound to the rest of the solid, a dot a dangling bond, and (g) one molecule or atom in the gas.", "surface": "Ge(111), with one H on each top Ge atom. On the reacting Ge atom, F took the place of H. The surface had already been through (*Ge)₃GeF + HF(g) → (*Ge)₂GeF₂ + *GeH. Each earlier step gave the lowest such product that a search found, whatever its barrier.", "molecules": ["F, fluorine atom"], "series": [{"series": "A radical breaks one of a surface atom's bonds (the etchant: F; the atom's end groups: F₂; the atom's bonds to the solid: 2; the atom that the radical attacks: the reacting one; the earlier steps: 1 × HF; the kind of bond: one to the solid)", "what_changes": "the surface and its site, and where an atom has unlike bonds the one that breaks", "here": "Ge(111), with one H on each top Ge atom; site 1; (*Ge)₂GeF₂; bond to *Ge (a back bond)"}, {"series": "A radical breaks one of a surface atom's bonds (the etchant: F; the surface: Ge(111), with one H on each top Ge atom; the site: 1; the atom's end groups at first: F; the atom that the radical attacks: the reacting one; the kind of bond: one to the solid; the earlier steps' gas: HF)", "what_changes": "the number of earlier steps on that atom", "here": "1, (*Ge)₂GeF₂, bond to *Ge (a back bond)"}, {"series": "A radical breaks one of a surface atom's bonds (the etchant: X; the surface: Ge(111), with one H on each top Ge atom; the site: 1; the bond: to *Ge (a back bond); the atom's end groups: X₂; the atom's bonds to the solid: 2; the atom that the radical attacks: the reacting one; the earlier steps: 1 × HX)", "what_changes": "the halogen X", "here": "F"}], "method": {"slab": "The slab was cut from the bulk crystal, with 3 bilayers and an H-capped back. The lowest bilayer and its H are held. For this record DFT relaxed all but the 27 held atoms of the slab's 74 (Ge₅₄H₁₈F₂), in a periodic cell of 12.00 by 12.00 Å at 120° (1.25 nm²) that is 25 Å high.", "dft": "Plane-wave PAW DFT, with a cutoff of 570 eV (around which the plane waves fade out), a 2×2 mesh of k-points shifted from Γ by 0.5 and 0.5 of a step, Gaussian smearing of 0.01 eV and a dipole correction. Each gas is one molecule in a box, at the same cutoff. Structures were converged on r²SCAN+rVV10's own forces, to 0.03 eV/Å unless a doubt says otherwise, by our optimiser, in which a learned potential only chooses the next point. Each energy is then a single point with a search for lower electronic states, magnetic ones included. The values in HSE06-D3(BJ), rev-vdW-DF2 and RPBE are such single points on r²SCAN+rVV10's structures, and not those methods' own minima or saddles. RPBE has no dispersion term, so can put a state that dispersion binds, as it does a large adsorbed molecule, far too high.", "search": "Paths were searched with the potential PET-MAD (PET-MAD-S 1.6, learned from r²SCAN without spin), with D3(BJ) added. From 2 choices of reacting atoms it relaxed 80 poses with the bonds half made, tried to climb from 4 of them to saddles, and drove the bonds from 26 other starts, and found 12 paths, repeats included. 3 of the lowest paths were then tried in DFT. The record gives one that runs downhill from the gas if there is one, and otherwise the lowest, preferring those without side reactions. A lower path, or another reaction altogether, may exist. Any barrier between the gas and the path's start wasn't searched for in DFT. Beside those counts, a second search from 24 new starts, with another learned potential, offered DFT one further path. Paths that begin after some other reaction were refused. That was so for 10 of the first search's tries, so another reaction may come first. The lowest product was also sought by a second search, from new starts. Products with no other broken bond were also sought from every side of the bond. In a further try DFT led the etchant to the bond along 5 open lines, which PET-MAD had helped to choose. On a line, one of the etchant's atoms was held near points 0.2 Å apart while the rest relaxed roughly, and was then let go. Saddles were sought freely from the humps of any line that ended as asked. Of 5 starts, 4 gave the step's new bonds with no other change, and 1 took the etchant to another atom or bond. That gave no whole path that could be used.", "warnings": "The optimiser's points go through the program's interface for dynamics, which can warn of a trajectory's energy whenever the search jumps to an unrelated structure. A real change of electronic state at a given structure shows against its single point, and is then listed as a doubt."}, "known_errors": ["For five abstractions of H from silanes and germane by H or Br atoms in the gas, whose measured activation energies are 0.03 to 0.22 eV, r²SCAN+rVV10 and HSE06-D3(BJ) gave no barrier, and CCSD(T) on r²SCAN+rVV10's paths was 67% too low, so all missed our mark. The highest step of one atom's removal didn't predict the measured activation energies of eight whole etches of Si and SiO₂, and missed our mark. Three of those, all by halogens or their atoms, had a stage for which no path to a stable product was found, and the other five were off by 0.8 eV on average (about 80%).", "In a random 44 steps with a whole barrier, a harder search from another seed moved that by a mean 0.04 eV (3%), and lowered no highest saddle by over 0.05 eV, but in two it found only a barrier 0.3 or 0.5 eV (5 or 48%) higher. Of eight with a partial or stray path, it lowered one by 1.05 eV (75% of those barriers' mean). Of 11 with no barrier, it gave a saddle in one. ", "Energies are electronic ones, extrapolated to no smearing, with no zero-point, thermal or entropy terms and no spin–orbit coupling. They hold for this slab and coverage, and the slab's size wasn't varied for this case.", "A surface that earlier steps prepared may not be in its lowest form. "], "doubts": ["Semilocal DFT spreads an unpaired electron too widely, which usually lowers a radical's barriers, and can remove them.", "Some of these results are doubtful; see the notes after them."], "reacting_bonds": {"mechanism_searched": "The radical binds to the reacting Ge atom, and the bond parts. An attack on the bond's other atom is another step.", "site_and_mechanism": "directly", "bonds_to_form": ["Ge46–F75"], "bonds_to_break": ["Ge46–Ge40"]}, "outcome": "No saddle was found, and the barrier is unknown. The atoms were dragged into the product's bonding, and fell out of it when they were let go.", "values": [{"quantity": "barrier", "definition": "No saddle was found, in r²SCAN+rVV10. The other methods didn't test that.", "eV": null}, {"quantity": "reaction energy to the lowest product found", "definition": "The same equation's energy, to the lowest product of a separate search over sites and conformers, which a learned potential proposed and DFT relaxed. No path to that product was calculated. This case's series take this value. Its route or site: directly. In it Ge40 is bonded to Ge49, Ge31 and Ge50; Ge46 is bonded to F73, F75, F72 and Ge37; F75 is bonded to Ge46.", "eV": {"r²SCAN+rVV10": -3.26, "HSE06-D3(BJ)": -2.95, "rev-vdW-DF2": -3.64, "RPBE": -3.26}, "agreement": "The slab's 3 methods with dispersion agree on the sign, and span 0.69 eV, or 21% of r²SCAN+rVV10's value. RPBE, without dispersion, has the same sign as r²SCAN+rVV10."}], "states": {"about": "All of these are r²SCAN+rVV10's, unless a key names another method. An atom's number is its place in the cell, and a bonded neighbour is any atom within about 1.3 times the sum of the covalent radii, which at a saddle can be a mere contact. Energies count from the surface before the step, with any arriving gas far away. Stiff vibrations are the harmonic ones above 1300 cm⁻¹, of the atoms around the reacting bonds alone. Bader's charges are left out where their basins were doubtful, and on a slab with covalent bonds between like atoms, where their signs can mislead. Löwdin's are on another scale, and are too positive by the electrons that their orbitals miss, as their mean shows. Atoms' moments are Hirshfeld's. A slab's gap and edges are those of the whole thin slab at its k-points, surface states and underside included, so they aren't the material's own. Those points omit Γ, so they can overstate even the slab's gap, and serve only to compare states. The dipole is the whole cell's, and is positive where its positive end is on top.", "in_order": [{"state": "the surface before the step", "is": "a minimum", "lengths_Å": {"Ge46–Ge40": 2.45}, "stiff_vibrations_per_cm": [2056, 2079], "bonded_neighbours_Å": {"Ge40": "Ge49 2.43, Ge50 2.44, Ge46 2.45, Ge31 2.47", "Ge46": "F73 1.75, F72 1.77, Ge40 2.45, Ge37 2.45"}, "loewdin_charges_e": {"Ge40": -0.03, "Ge46": 1.01, "mean of all atoms": 0.03}, "gap_eV": {"r²SCAN+rVV10": 1.55, "HSE06-D3(BJ)": 1.89}, "band_edges_from_the_vacuum_eV": {"r²SCAN+rVV10": {"highest_filled": -5.19, "lowest_empty": -3.64}, "HSE06-D3(BJ)": {"highest_filled": -5.37, "lowest_empty": -3.48}}, "dipole_e_Å": -0.32}, {"state": "the arriving gas", "is": "an atom of F", "bonded_neighbours_Å": {"F75": "none"}, "loewdin_charges_e": {"F75": 0.0, "mean of all atoms": 0.0}, "moments_muB": {"molecule": 1.0, "F75": 1.0}}, {"state": "the path's start", "is": "a minimum", "energy_eV": -3.41, "lengths_Å": {"Ge46–F75": 1.78, "Ge46–Ge40": 2.66}, "stiff_vibrations_per_cm": [2078, 2082], "bonded_neighbours_Å": {"Ge40": "Ge49 2.43, Ge50 2.44, Ge31 2.45, Ge46 2.66", "Ge46": "F72 1.76, F73 1.78, F75 1.78, Ge37 2.54, Ge40 2.66", "F75": "Ge46 1.78"}, "loewdin_charges_e": {"Ge40": -0.03, "Ge46": 1.29, "F75": -0.51, "mean of all atoms": 0.03}, "gap_eV": {"r²SCAN+rVV10": 0.0, "HSE06-D3(BJ)": 0.0}, "dipole_e_Å": -0.65}, {"state": "the path's end", "is": "no minimum, but the point to which the atoms were dragged", "energy_eV": -3.29, "lengths_Å": {"Ge46–F75": 1.75, "Ge46–Ge40": 3.18}}]}, "structures": {"about": "Positions in Å of the reacting groups and the atoms that hold them, with the vacuum along +z. The minima and saddles are r²SCAN+rVV10's. The slab is periodic in its plane, so two bonded atoms may be printed a cell apart.", "the path's start": "Ge31 5.97 8.09 11.69; Ge37 2.04 8.12 14.15; Ge40 5.93 8.11 14.14; Ge46 3.90 7.32 15.68; Ge49 7.96 7.00 14.86; Ge50 5.99 10.44 14.86; F72 3.93 8.68 16.78; F73 5.21 6.37 16.41; F75 2.69 6.27 16.45"}, "notes_on_the_results": {"doubts": ["In the lowest product the total moment doesn't fit the number of electrons, since levels are partly filled over the k-points. That is no true spin state of one reacting site.", "One of the potential's lowest adsorbed complexes reacted as DFT relaxed it, by this step or another, so there may be a way with no barrier.", "In the path's start the total moment doesn't fit the number of electrons, since levels are partly filled over the k-points. That is no true spin state of one reacting site."]}, "run_times": ["r²SCAN+rVV10 relaxation, with the learned potential PET-MAD choosing the steps, 10 runs (72 to 75 atoms): 62 to 4,810 s each on 16 vCPUs (AMD EPYC, AMD EPYC 9755, Intel Xeon).", "r²SCAN+rVV10 single point, with a search for lower electronic states, 12 runs (72 to 75 atoms): 111 to 775 s each on 16 vCPUs (AMD EPYC, AMD EPYC 9755, Intel Xeon).", "search for the lowest product with the learned potential PET-MAD and D3(BJ), 2 runs (74 to 75 atoms): 157 to 173 s each on 16 vCPUs (AMD EPYC).", "r²SCAN+rVV10 relaxation of a molecule in the DFT code, with the learned potential PET-MAD choosing the steps, 2 runs (1 to 2 atoms): 11 to 19 s each on 8 vCPUs (AMD EPYC).", "r²SCAN+rVV10 single point of a molecule in the DFT code, with a search for lower electronic states, 2 runs (1 to 2 atoms): 17 to 22 s each on 8 vCPUs (AMD EPYC).", "relaxations with the learned potential PET-MAD and D3(BJ) (74 atoms): 99 s on 8 vCPUs (AMD EPYC).", "search for the step's paths with the learned potential PET-MAD and D3(BJ) (75 atoms): 1,036 s on 16 vCPUs (Intel Xeon).", "starts for a second search with the learned potential PET-MAD and D3(BJ) (75 atoms): 136 s on 8 vCPUs (AMD EPYC).", "searches for saddles and their ends with a learned potential, and not DFT (75 atoms): 50 s on one shared H100.", "single points on a second search's paths with the learned potential PET-MAD and D3(BJ) (75 atoms): 54 s on 4 vCPUs (AMD EPYC).", "r²SCAN+rVV10 search for saddles and their ends in the DFT code, with the learned potential PET-MAD choosing the steps, 2 runs (75 atoms): 2,282 to 12,591 s each on 16 vCPUs (AMD EPYC, Intel Xeon).", "first guesses at the step's saddles with the learned potential PET-MAD and D3(BJ) (75 atoms): 117 s on 16 vCPUs (Intel Xeon).", "relaxations with a learned potential, and not DFT (75 atoms): 9 s on one shared H100.", "checks of the proposed structures with the learned potential PET-MAD and D3(BJ) (75 atoms): 20 s on 8 vCPUs (AMD EPYC).", "rev-vdW-DF2 single point, with a search for lower electronic states, 3 runs (74 to 75 atoms): 108 to 209 s each on 16 vCPUs (AMD EPYC, Intel Xeon).", "RPBE single point, with a search for lower electronic states, 3 runs (74 to 75 atoms): 107 to 204 s each on 16 vCPUs (AMD EPYC, Intel Xeon).", "HSE06-D3(BJ) single point, with a search for lower electronic states, 3 runs (74 to 75 atoms): 23 to 25 s each on one H100.", "rev-vdW-DF2 single point of a molecule in the DFT code, with a search for lower electronic states (1 atoms): 17 s on 8 vCPUs (AMD EPYC).", "RPBE single point of a molecule in the DFT code, with a search for lower electronic states (1 atoms): 8 s on 8 vCPUs (AMD EPYC).", "HSE06-D3(BJ) single point of a molecule in the DFT code, with a search for lower electronic states (1 atoms): 10 s on 8 vCPUs (AMD EPYC).", "r²SCAN+rVV10 force constants by finite differences in the DFT code (1 atoms): 24 s on 8 vCPUs (AMD EPYC).", "r²SCAN+rVV10 force constants by finite differences in the DFT code, 2 runs (74 to 75 atoms): 1,783 to 2,533 s each on 16 vCPUs (AMD EPYC, Intel Xeon).", "search for open lines to the bond with the learned potential PET-MAD and D3(BJ) (75 atoms): 478 s on 16 vCPUs (AMD EPYC).", "r²SCAN+rVV10 search for a direct attack in the DFT code, with the learned potential PET-MAD choosing the steps, 5 runs (75 atoms): 2,157 to 7,223 s each on 16 vCPUs (AMD EPYC, Intel Xeon).", "search for an intact product with the learned potential PET-MAD and D3(BJ) (75 atoms): 291 s on 16 vCPUs (AMD EPYC)."]}